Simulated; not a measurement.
{"material": "amorphous SiO₂/largely crystalline HfO₂ with an oxide layer of 75% In and 25% Lu", "family": "dipole layers between amorphous silica and largely crystalline hafnia", "design": {"dopant": "In", "codopant": "Lu", "share": 25}, "added_cations_1e14_per_cm2": {"In": 5.44, "Lu": 1.81}, "method": "Learned potentials made this structure. NEP89 quenched the two films, and PET-MAD relaxed them, and then, with every mass set to 25 u, melted the middle of the stack at 5000 K, held it at 3200 K for 4.5 ps, cooled it to 1400 K in 9 ps and then to 100 K, and relaxed it. r²SCAN at 500 eV (PAW, Γ point, dipole correction) then relaxed it for up to 12 steps, towards 0.12 eV/Å. Atoms tagged 0 stayed where the potentials put them, and those tagged 2 moved as one body. The undoped stacks' and crystalline oxides' values were calculated beforehand in the DFT code, with the same PAW files. A threshold shift is the vacuum step of a blank, which is the same stack with a layer of HfO₂, less this stack's.", "check_against_measurements": "This method missed its check: for six elements, differences between mean shifts were 0.32 V off, where 0.25 was allowed and predicting no change gives 0.44. That supports a large change's direction, and not its size. The other quantities are unchecked. No measured shift was compared for In. No measured shift was compared for Lu.", "limits": "There is no silicon channel, gate metal or fixed charge, and the layer was put at the interface by hand. The potentials have no explicit long-range electrostatics. PET-MAD's energies favour large dipoles more than r²SCAN's do, so it probably exaggerates differences between layers. The slab's free faces can set its gap. The melt's height is fixed by an assumed volume for each oxide, which the added thickness mostly repeats.", "note": "This is one small glass. Its step scatters from glass to glass by 0.6 to 1.2 V, depending on the layer, so only the mean of many is a prediction. A state's shares are as the DFT code divides it among the atoms, and another division would give other shares.", "zero_of_the_shifts": "The blank only adds HfO₂ to HfO₂, which should shift nothing, yet its vacuum step lies 0.26 ± 0.05 V from that of the stack with no layer, for an unknown cause. So the zero of these shifts is unsure by about that much, and those from the blank were mostly more negative than the measured ones. This layer's mean shift is negative from the blank and positive from the stack with no layer, so the calculation doesn't show which way it moves a threshold.", "threshold_shift_of_all_cells_V": {"mean": -0.205, "standard_error": 0.072, "cells": 127, "mean_from_the_stack_with_no_layer": 0.057}, "r2SCAN": {"vacuum_step_hafnia_less_silica_eV": -0.071, "slab_gap_eV": 2.009, "highest_filled_state_shares": {"O": 0.96, "Si": 0.0, "Hf": 0.04, "In": 0.0, "Lu": 0.0}, "lowest_empty_state_shares": {"O": 0.53, "Si": 0.05, "Hf": 0.01, "In": 0.4, "Lu": 0.0}, "threshold_shift_V": -1.589, "largest_force_left_eV_per_angstrom": 0.105, "dopants": {"In": {"effective_coordination_number": 4.27, "oxygen_bond_angstrom": 2.122, "share_of_its_oxygens_on_Si": 0.32, "share_of_its_oxygens_on_Hf": 0.59}, "Lu": {"effective_coordination_number": 5.66, "oxygen_bond_angstrom": 2.242, "share_of_its_oxygens_on_Si": 0.08, "share_of_its_oxygens_on_Hf": 0.75}}, "Si_O_Si_bridges": 43, "oxygens_on_one_Si": 10, "O_O_bonds": 0}, "structure_from_the_learned_potentials": {"cell_angstrom": [10.5, 10.5, 29.0], "elements": "O O O O O O Si O O O O Si O Si O O O O O O Si Si O O O Si O O Si Si O O Si O O O Si Si O O O Si O Si O Si O O O O O Si Si Si O O Si Si O Si O Si O Si O O O Si O O O Si O Hf Hf O O Hf O Hf Hf O O Hf O O Hf O O O O O Hf Hf Hf O O O O O O Hf O Hf O O O Hf O Hf O Hf Hf Hf O O Hf O O O O O O Hf O O O O O O O O Hf O O O Hf Hf O O Hf Hf O O In In O O O O Lu O O In Lu In O O O In O In O O", "tags": "01110010100100101010101110010100001011001011010001100111001001001101110112221122112222222111111122212222122211122111112121111222112112212122211111111111111111111111", "positions_angstrom": [[5.513, 0.102, 5.541], [9.524, 0.797, 9.9], [10.437, 6.013, 12.096], [6.293, 7.064, 10.39], [1.048, 9.253, 6.304], [4.401, 6.578, 8.429], [4.328, 3.789, 9.648], [0.268, 1.223, 5.499], [6.594, 1.264, 12.198], [9.171, 1.807, 7.486], [7.974, 6.078, 5.371], [5.703, 2.737, 12.138], [6.774, 4.021, 6.35], [9.333, 6.546, 8.113], [9.647, 0.108, 13.331], [2.059, 8.61, 8.618], [10.306, 8.599, 11.731], [5.366, 3.629, 8.431], [9.449, 6.813, 9.745], [2.837, 3.448, 8.991], [5.216, 7.633, 9.347], [8.251, 4.642, 6.15], [4.092, 5.096, 10.602], [8.144, 7.238, 12.089], [6.863, 3.842, 12.372], [6.03, 10.327, 8.555], [4.247, 4.987, 6.387], [6.279, 0.154, 10.08], [10.263, 1.562, 8.638], [2.558, 8.303, 10.102], [8.074, 7.434, 7.558], [4.642, 2.486, 6.132], [9.298, 1.867, 5.866], [9.106, 3.44, 5.428], [1.551, 0.129, 12.923], [2.879, 0.58, 6.04], [5.717, 10.46, 11.583], [2.767, 5.56, 11.481], [4.71, 0.629, 8.014], [7.489, 8.835, 5.444], [4.629, 2.684, 13.311], [4.408, 0.924, 6.424], [2.134, 6.875, 10.714], [2.551, 0.372, 11.642], [7.22, 0.104, 7.501], [7.873, 3.628, 13.675], [5.75, 8.758, 8.318], [9.016, 5.047, 7.539], [2.831, 7.26, 6.484], [2.131, 1.759, 10.955], [2.035, 9.628, 10.807], [1.318, 0.357, 6.42], [1.547, 7.996, 7.21], [1.719, 3.104, 10.13], [3.045, 5.792, 13.036], [1.721, 4.279, 11.263], [7.268, 7.373, 6.125], [4.265, 6.544, 6.807], [6.312, 9.109, 12.146], [5.257, 3.793, 6.819], [1.049, 0.831, 7.957], [6.559, 7.486, 11.965], [5.643, 7.14, 6.165], [7.098, 10.354, 5.889], [4.981, 2.729, 10.708], [4.159, 8.415, 10.291], [0.276, 7.023, 7.493], [0.303, 9.446, 13.027], [4.754, 7.759, 19.145], [0.319, 2.934, 9.362], [8.124, 0.929, 5.227], [9.585, 7.139, 11.36], [1.28, 2.246, 17.405], [0.435, 1.878, 23.342], [0.435, 7.133, 23.34], [5.688, 3.031, 23.764], [8.924, 1.944, 18.996], [9.789, 2.736, 17.464], [9.189, 8.282, 23.765], [9.186, 9.718, 22.236], [7.41, 4.077, 19.241], [9.166, 4.483, 20.117], [2.18, 8.28, 23.766], [7.435, 7.134, 23.345], [7.435, 0.628, 21.756], [3.934, 0.628, 21.753], [2.185, 4.467, 22.243], [5.686, 8.282, 23.773], [9.186, 5.84, 23.714], [0.263, 4.611, 17.793], [5.789, 10.014, 20.147], [3.514, 9.493, 17.268], [5.314, 9.33, 15.863], [1.984, 8.577, 15.884], [7.485, 0.598, 19.591], [9.08, 9.592, 19.943], [7.439, 3.355, 21.949], [3.935, 5.88, 21.758], [0.438, 5.871, 21.761], [9.211, 2.901, 12.944], [0.437, 3.345, 21.951], [3.935, 7.131, 23.345], [5.682, 0.59, 23.71], [2.184, 9.716, 22.235], [3.814, 8.607, 14.708], [0.435, 8.595, 21.942], [2.188, 5.838, 23.715], [5.687, 4.471, 22.239], [5.669, 7.328, 16.01], [2.944, 1.174, 16.902], [3.756, 4.446, 18.11], [5.685, 9.719, 22.241], [9.189, 4.469, 22.242], [7.835, 7.811, 18.792], [8.403, 7.674, 16.902], [9.619, 7.124, 19.398], [4.335, 6.511, 14.58], [7.008, 9.693, 15.031], [2.183, 3.027, 23.771], [1.708, 7.01, 19.22], [3.936, 3.354, 21.954], [3.68, 1.156, 18.792], [2.176, 4.516, 20.169], [4.007, 9.572, 19.316], [5.347, 4.833, 15.342], [9.184, 0.588, 23.709], [3.936, 8.602, 21.956], [0.435, 0.621, 21.757], [1.841, 0.168, 15.549], [5.559, 4.545, 20.139], [7.434, 5.881, 21.761], [8.033, 3.919, 17.307], [5.181, 2.789, 15.19], [9.186, 3.03, 23.768], [5.683, 5.84, 23.713], [0.586, 8.944, 17.37], [7.436, 1.884, 23.338], [0.5, 8.667, 19.319], [7.434, 8.602, 21.954], [2.184, 0.586, 23.707], [3.934, 1.88, 23.339], [0.44, 5.453, 19.609], [2.154, 9.568, 20.081], [2.538, 6.531, 15.829], [8.598, 9.732, 16.28], [8.814, 1.209, 11.737], [7.075, 6.011, 18.482], [9.467, 1.141, 16.164], [5.678, 6.773, 13.072], [6.35, 2.259, 19.272], [2.147, 4.457, 16.716], [0.692, 3.496, 14.953], [0.631, 8.566, 14.327], [4.266, 2.949, 19.569], [7.242, 5.807, 16.267], [10.484, 4.722, 13.539], [8.458, 4.97, 14.372], [3.286, 2.884, 15.86], [7.255, 9.779, 17.992], [0.426, 1.429, 14.685], [4.159, 0.264, 11.891], [3.817, 6.013, 19.538], [4.902, 0.921, 16.018], [7.154, 2.661, 14.715]]}, "structure_after_r2SCAN": {"cell_angstrom": [10.5, 10.5, 29.0], "elements": "O O O O O O Si O O O O Si O Si O O O O O O Si Si O O O Si O O Si Si O O Si O O O Si Si O O O Si O Si O Si O O O O O Si Si Si O O Si Si O Si O Si O Si O O O Si O O O Si O Hf Hf O O Hf O Hf Hf O O Hf O O Hf O O O O O Hf Hf Hf O O O O O O Hf O Hf O O O Hf O Hf O Hf Hf Hf O O Hf O O O O O O Hf O O O O O O O O Hf O O O Hf Hf O O Hf Hf O O In In O O O O Lu O O In Lu In O O O In O In O O", "tags": "01110010100100101010101110010100001011001011010001100111001001001101110112221122112222222111111122212222122211122111112121111222112112212122211111111111111111111111", "positions_angstrom": [[5.513, 0.102, 5.541], [9.527, 0.794, 9.882], [10.464, 6.116, 12.017], [6.27, 7.02, 10.377], [1.048, 9.253, 6.304], [4.401, 6.578, 8.429], [4.321, 3.743, 9.646], [0.268, 1.223, 5.499], [6.5, 1.229, 12.198], [9.171, 1.807, 7.486], [7.974, 6.078, 5.371], [5.6, 2.688, 12.106], [6.774, 4.021, 6.35], [9.333, 6.546, 8.113], [9.504, 0.086, 13.301], [2.059, 8.61, 8.618], [10.127, 8.688, 11.6], [5.366, 3.629, 8.431], [9.391, 6.808, 9.719], [2.837, 3.448, 8.991], [5.217, 7.629, 9.344], [8.251, 4.642, 6.15], [4.096, 5.026, 10.624], [8.092, 7.169, 12.091], [6.719, 3.847, 12.252], [6.03, 10.327, 8.555], [4.247, 4.987, 6.387], [6.269, 0.137, 10.082], [10.263, 1.562, 8.638], [2.556, 8.237, 10.091], [8.074, 7.434, 7.558], [4.642, 2.486, 6.132], [9.298, 1.867, 5.866], [9.106, 3.44, 5.428], [1.378, 0.216, 12.81], [2.879, 0.58, 6.04], [5.653, 10.42, 11.577], [2.74, 5.499, 11.445], [4.71, 0.629, 8.014], [7.489, 8.835, 5.444], [4.501, 2.658, 13.25], [4.408, 0.924, 6.424], [2.146, 6.772, 10.591], [2.482, 0.322, 11.608], [7.22, 0.104, 7.501], [7.744, 3.623, 13.536], [5.75, 8.758, 8.318], [9.016, 5.047, 7.539], [2.831, 7.26, 6.484], [2.121, 1.664, 10.807], [1.998, 9.478, 10.904], [1.318, 0.357, 6.42], [1.547, 7.996, 7.21], [1.708, 3.062, 10.096], [2.965, 5.783, 12.988], [1.689, 4.21, 11.257], [7.268, 7.373, 6.125], [4.265, 6.544, 6.807], [6.272, 9.065, 12.094], [5.257, 3.793, 6.819], [1.049, 0.831, 7.957], [6.509, 7.44, 11.962], [5.643, 7.14, 6.165], [7.098, 10.354, 5.889], [4.92, 2.621, 10.654], [4.151, 8.405, 10.276], [0.276, 7.023, 7.493], [0.184, 9.481, 12.918], [4.397, 7.697, 18.942], [0.309, 2.95, 9.321], [8.124, 0.929, 5.227], [9.511, 7.179, 11.318], [0.992, 2.166, 17.066], [0.067, 1.813, 23.088], [0.068, 7.068, 23.086], [5.32, 2.966, 23.509], [8.627, 1.794, 18.838], [9.483, 2.658, 17.358], [8.822, 8.217, 23.51], [8.819, 9.653, 21.982], [7.049, 4.048, 19.051], [8.84, 4.382, 19.855], [1.813, 8.215, 23.512], [7.067, 7.069, 23.091], [7.067, 0.564, 21.501], [3.567, 0.563, 21.499], [1.818, 4.402, 21.989], [5.318, 8.217, 23.518], [8.818, 5.775, 23.459], [-0.024, 4.531, 17.564], [5.446, 9.93, 19.903], [3.254, 9.469, 17.125], [5.26, 9.335, 15.839], [1.84, 8.534, 15.742], [7.082, 0.541, 19.329], [8.656, 9.493, 19.633], [7.071, 3.29, 21.694], [3.568, 5.815, 21.504], [0.071, 5.806, 21.506], [9.065, 2.918, 12.767], [0.069, 3.28, 21.697], [3.567, 7.066, 23.09], [5.315, 0.526, 23.456], [1.817, 9.65, 21.981], [3.702, 8.585, 14.653], [0.068, 8.53, 21.688], [1.82, 5.773, 23.46], [5.319, 4.406, 21.985], [5.539, 7.312, 15.953], [2.759, 1.141, 16.718], [3.427, 4.366, 17.875], [5.317, 9.654, 21.986], [8.822, 4.404, 21.988], [7.492, 7.786, 18.605], [8.198, 7.641, 16.758], [9.268, 7.057, 19.225], [4.205, 6.534, 14.544], [6.854, 9.656, 14.841], [1.816, 2.962, 23.517], [1.347, 6.962, 18.922], [3.568, 3.288, 21.7], [3.311, 1.096, 18.647], [1.824, 4.459, 19.918], [3.633, 9.496, 19.154], [5.212, 4.817, 15.277], [8.817, 0.523, 23.454], [3.569, 8.537, 21.701], [0.067, 0.556, 21.502], [1.698, 0.099, 15.37], [5.188, 4.498, 19.9], [7.067, 5.816, 21.506], [7.741, 3.824, 17.142], [5.045, 2.784, 15.138], [8.818, 2.965, 23.514], [5.316, 5.775, 23.459], [0.26, 8.937, 17.117], [7.068, 1.82, 23.084], [0.136, 8.602, 19.063], [7.067, 8.537, 21.7], [1.816, 0.521, 23.453], [3.567, 1.816, 23.085], [0.085, 5.409, 19.366], [1.756, 9.504, 19.843], [2.372, 6.497, 15.704], [8.455, 9.658, 16.108], [8.707, 1.153, 11.689], [6.788, 5.956, 18.288], [9.199, 1.112, 16.021], [5.605, 6.743, 13.053], [5.995, 2.213, 18.998], [1.855, 4.397, 16.449], [0.6, 3.495, 14.702], [0.559, 8.51, 14.127], [3.873, 2.905, 19.372], [7.095, 5.762, 16.099], [10.361, 4.685, 13.311], [8.357, 4.954, 14.226], [3.108, 2.837, 15.663], [6.812, 9.708, 17.677], [0.288, 1.438, 14.689], [4.09, 0.208, 11.875], [3.457, 5.951, 19.284], [4.765, 0.914, 15.976], [7.004, 2.661, 14.561]]}, "run_times": ["melt and quench of 2 cells with the learned potential PET-MAD, 64 runs (164 atoms): 2,206 to 5,253 s each on 4 vCPUs (AMD EPYC, Intel Xeon).", "r²SCAN relaxation, 128 runs (164 atoms): 121 to 874 s each on 16 vCPUs (AMD EPYC, Intel Xeon).", "HSE06 single point, 4 runs (164 atoms): 380 to 559 s each on 16 vCPUs (AMD EPYC)."]}